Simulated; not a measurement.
{"formula": "Mn5Ga3", "space_group": "Cmmm", "property": "orbital make-up of the electronic states", "method": {"name": "r²SCAN, with Löwdin's projections of the states", "program": "our DFT code", "known_error": "In our tests on 61 crystals, our DFT code and VASP agreed within 0.05 eV on a centre and 1 point on a share nine times in ten, but another choice of orbitals often changes a share by 10 to 60% of itself, and typically moves a centre by 0.1 eV, or by 0.3 for an early metal's d and 0.7 for a metal's p."}, "notes": ["Our DFT code projects the states on free atoms' orbitals, made orthogonal by Löwdin's method, and our own script averages over energy, so counts and shares are approximate.", "A shell's centre is the mean energy of the middle 80% of its filled states, over all its element's atoms, and its marks are the means around their 10% and 90% points. Its count includes its share of the bonds, so a formally empty shell has one too.", "Energies are from the Fermi level, and states are counted down to −12 eV, or −17 for Ga 4s and Ga 4p. A shell may have gaps between its marks, so its centre is a mean and needn't be a level. Weight in a distant band can pull a mark far out, and the centre too.", "Densities of states are of both spins, and are converged to about 5%, except beside narrow peaks and in dips. Those at the Fermi level are averaged over about 0.1 eV, so beside a steep edge they take in its tail.", "The rest of the states lies in shells that aren't named, such as most elements' outer s, or in no orbital, as between the atoms. Most metals' empty p shells aren't projected on, so their neighbours' counts and shares take in part of that weight.", "The remaining notes are on the crystal's structure and ground state.", "A non-collinear magnetic order, of which none was calculated, may be lower.", "r²SCAN can give a metal moments that are too large, or that the real one lacks, and can choose the wrong order.", "r²SCAN's large moments on Mn made several metals' volumes over 5% too large in our tests."], "caution": "The crystal's structure or ground state is in some doubt; see the notes after the results.", "values": {"filled_shells": {"Mn 3d": {"electrons_per_atom": 5.7, "centre_eV": -2.63, "lower_mark_eV": -4.3, "upper_mark_eV": -0.7}, "Ga 4s": {"electrons_per_atom": 1.2, "centre_eV": -7.06, "lower_mark_eV": -9.7, "upper_mark_eV": -2.6}, "Ga 4p": {"electrons_per_atom": 2.7, "centre_eV": -3.54, "lower_mark_eV": -7.5, "upper_mark_eV": -0.7}}, "states_at_the_fermi_level_per_eV_per_atom": 0.58, "mean_states_per_eV_per_atom_in_ranges_from_the_fermi_level": {"−1.5 to 0 eV": 0.67, "−0.3 to 0 eV": 0.71, "0 to 0.3 eV": 0.47, "0 to 1.5 eV": 0.56}, "shares_at_the_fermi_level_percent": {"Mn 3d": 70, "Ga 4p": 18, "Ga 4s": 2, "the rest": 10}, "states_at_the_fermi_level_per_eV_per_atom_of_its_element": {"Mn 3d": 0.65, "Ga 4s": 0.03, "Ga 4p": 0.27}}, "structure": {"cell": {"a": 7.321, "b": 7.878, "c": 3.927}, "sites": [["Mn", "2a", 0, 0, 0], ["Mn", "4e", 0.25, 0.25, 0], ["Mn", "4h", 0.2567, 0, 0.5], ["Ga", "2b", 0.5, 0, 0], ["Ga", "4j", 0, 0.2375, 0.5]], "relaxed_in": "r²SCAN", "starting_structure": "a calculated one from the Alexandria database"}, "ground_state": {"method": "r²SCAN", "program": "our DFT code", "energy_above_hull_meV_per_atom": 25, "magnetic_order": "antiferromagnetic"}, "notes_on_the_results": {"notes": ["Within 1.5 eV of the Fermi level the density of states, per eV and atom and averaged over about 0.1 eV, is highest (0.79) at −0.80 eV. Within 1.5 eV of the Fermi level it is lowest (0.34) at +1.05 eV.", "The remaining notes are on the crystal's structure and ground state.", "In its magnetic order, a distortion shifts atoms by up to 0.09 Å, which is averaged out in the structure that is given."]}, "run_times": {"this_property": ["Our DFT code, r²SCAN single point with density of states (16 atoms, 225 k-points, 1,377-point k-mesh for the density of states, spin-polarised): 2.0 min on 16 vCPUs (AMD EPYC)."]}}